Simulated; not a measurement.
{"formula": "YSi3N5", "space_group": "P2_12_12_1", "property": "spin–orbit splittings at the band edges", "method": {"name": "r²SCAN with spin–orbit coupling", "program": "dft", "known_error": "In our tests on 11 semiconductors with no atom heavier than tellurium, r²SCAN's split-off energies were typically 5% under the measured ones (in Carrier and Wei, arXiv:cond-mat/0403409), while its gaps are usually too narrow, and its spin splittings have had only one test against measurement (Sakano et al., arXiv:1205.3005)."}, "notes": ["The bands, and so the gap, were made self-consistent with spin–orbit coupling, with no atom moved.", "Coordinates of k are in the reciprocal axes of the conventional cell.", "The remaining notes are on the crystal's structure and ground state.", "The gap in r²SCAN is typically 20 to 30% too narrow, by our tests."], "structure": {"cell": {"a": 4.715, "b": 7.74, "c": 11.158}, "sites": [["Y", "4a", 0.0034, 0.0536, 0.3201], ["Si", "4a", 0.004, 0.7914, 0.5824], ["Si", "4a", 0.0318, 0.6627, 0.8354], ["Si", "4a", 0.0411, 0.9634, 0.0399], ["N", "4a", 0.0781, 0.8431, 0.9162], ["N", "4a", 0.1812, 0.8819, 0.1693], ["N", "4a", 0.183, 0.7045, 0.6994], ["N", "4a", 0.2048, 0.4782, 0.9002], ["N", "4a", 0.2275, 0.1453, 0.9839]], "relaxed_in": "r²SCAN", "starting_structure": "a guess, made by putting other elements into another crystal's structure, and relaxing or resizing it with learned potentials"}, "values": {"r²SCAN_gap_without_the_coupling_eV": 4.32, "r²SCAN_gap_with_the_coupling_eV": 4.32, "valence_top_at": "near k = (0.17, 0, 0)", "conduction_bottom_at": "near k = (0.31, 0, 0)", "valence_spin_splitting_meV": 0, "conduction_spin_splitting_meV": 4}, "ground_state": {"method": "r²SCAN", "program": "dft", "energy_above_hull_meV_per_atom": 31, "magnetic_order": "none"}, "notes_on_the_results": {"notes": ["Without the coupling, neither edge is a threefold level that lies clear of the other bands, so no split-off energy is given.", "Spins at the valence edge: the band's two branches lie within 1 meV of each other. The edge is a valley away from the k-points at which time reversal makes them meet, so it has no linear coefficient.", "Spins at the conduction edge: the band's two branches lie 4.1 meV apart. The edge is a valley away from the k-points at which time reversal makes them meet, so it has no linear coefficient. Of such points the band comes nearest to the edge at the zone-boundary point k = (0, 0.5, 0), 50 meV higher, near which its branches part by 2αk, with α of 0.47 eV Å along [0 1 0] and next to nothing across it."]}, "run_times": {"this_property": ["r²SCAN+SOC single point with band energies (36 atoms, 30 k-points, with a search for the band edges over many further k-points): 16 min on 16 vCPUs (AMD EPYC)."]}}